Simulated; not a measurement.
{"formula": "SrIr6Ge3Si", "space_group": "P-6m2", "property": "Mössbauer parameters", "of": {"nucleus": "193Ir"}, "method": {"name": "r²SCAN", "program": "dft", "known_error": "These runs use's own PAW data, which differ from the ground state's."}, "notes": ["Spin–orbit coupling is left out, which can move the gradients at and beside Ir. In our tests it moved some heavy elements' by next to nothing, and Bi's in Bi₂Se₃ by over half."], "structure": {"cell": {"a": 7.158, "c": 3.881}, "sites": [["Sr", "1a", 0, 0, 0], ["Ir", "3j", 0.5302, 0.4698, 0], ["Ir", "3k", 0.2047, 0.7953, 0.5], ["Ge", "3k", 0.8045, 0.1955, 0.5], ["Si", "1c", "1/3", "2/3", 0]], "relaxed_in": "r²SCAN", "starting_structure": "a guess, made by putting other elements into another crystal's structure, and relaxing or resizing it with learned potentials"}, "values": {"sites": {"Ir1": {"isomer_shift_mm_per_s": -1.0, "quadrupole_splitting_mm_per_s": 1.98, "Vzz_1e21_V_per_m2": 12.5, "asymmetry": 0.38, "Vzz_axis": "at right angles to c"}, "Ir2": {"isomer_shift_mm_per_s": -0.8, "quadrupole_splitting_mm_per_s": 1.13, "Vzz_1e21_V_per_m2": 7.09, "asymmetry": 0.42, "Vzz_axis": "along c"}}, "mean_isomer_shift_mm_per_s": -0.9}, "ground_state": {"method": "r²SCAN", "program": "dft", "energy_above_hull_meV_per_atom": 0, "magnetic_order": "none"}, "notes_on_the_results": {"notes": ["The parameters are for atoms at rest. Velocities are for the γ ray of 73 keV. The splitting has the sign of eQVzz, for the ground level's tabulated quadrupole moment Q of +751 mb (Stone, IAEA, INDC(NDS)-0833, 2021). A site's number counts its element's sites in the structure's order.", "By Löwdin's projections in the DFT code, Ir1's d orbitals hold 8.06 electrons, and dxy + dx²−y² − (dxz + dyz)/2 − dz² is +0.03, with z along the axis of Vzz; Ir2's d orbitals hold 8.10 electrons, and dxy + dx²−y² − (dxz + dyz)/2 − dz² is −0.06, with z along the axis of Vzz. These counts move charge from anions to cations, so they compare only between sites with like neighbours, and to about 0.03 electron. A positive imbalance makes Vzz more positive, but uneven p orbitals, which aren't counted, often outweigh it.", "The isomer shift is against Ir metal, from the density at the nucleus by a straight line that is fitted to the measured shifts of 7 sites. So few sites make the known error itself unsure, and five of them are complex ions, which we calculated in salts of our own choice."]}, "run_times": {"this_property": ["r²SCAN single point with electric field gradients (11 atoms, 1,296 k-points): 2.2 min on 4 vCPUs (Intel Xeon).", "r²SCAN single point with electric field gradients on a coarser k-mesh as a check (11 atoms, 637 k-points): 31 s on 4 vCPUs (Intel Xeon).", "r²SCAN single point (11 atoms, 637 k-points): 46 s on 4 vCPUs (AMD EPYC).", "Together these used 14 vCPU-minutes."]}}